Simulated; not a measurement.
{"formula": "Cu6TaVS8", "space_group": "P-4m2", "property": "Raman spectrum", "method": {"name": "harmonic modes at Γ, from force constants, Born charges and Raman tensors by perturbation theory in r²SCAN, with Placzek's formula for a powder's areas at 532 nm and 300 K, off resonance", "program": "The DFT code, with our own scripts for the modes, their symmetries and their areas", "known_error": "In our tests on 40 insulators, half of 110 measured Raman lines were met within 1.4%, and nine in ten within 7%; the line of largest area was the one that is measured strongest in 8 of 10 crystals (whose spectra we took from memory), and no efficiency was set against a measured one."}, "notes": ["Strongest means of largest area. Widths aren't calculated, and a narrow line may stand taller.", "Only a few kinds of bond are examined in naming a mode's motion, so it may also stretch others.", "Polar modes are given at their transverse frequencies, with only the Raman area that is scattered within about 15 cm⁻¹ of those. Their longitudinal and oblique waves scatter at other frequencies, and are left out of the lines, the total and the shares.", "Copper's filled 3d levels lie too high in r²SCAN, which often makes the gap far too narrow, so the electrons' response may be several times too large.", "Stability away from Γ wasn't calculated.", "The values leave out spin–orbit coupling.", "The remaining notes are on the crystal's structure and ground state.", "r²SCAN puts Cu's and Ag's filled d levels too high, so such a compound's gap is typically 0.6 to 1.1 eV too narrow, and can close."], "caution": "Some of these results are doubtful; see the notes after them.", "structure": {"cell": {"a": 7.685, "c": 5.438}, "sites": [["Cu", "1a", 0, 0, 0], ["Cu", "1b", 0.5, 0.5, 0], ["Cu", "4i", 0.2461, 0.2461, 0.5], ["Ta", "1c", 0.5, 0.5, 0.5], ["V", "1d", 0, 0, 0.5], ["S", "4j", 0.2336, 0, 0.2647], ["S", "4k", 0.2546, 0.5, 0.2562]], "relaxed_in": "r²SCAN", "starting_structure": "a calculated one from the Materials Project"}, "values": {"lines_allowed_by_symmetry": 29, "strongest_line_cm-1": 396, "strongest_line_percent_of_area": 30, "strongest_line_efficiency_1e-9_per_cm_per_sr": 1300, "total_efficiency_1e-9_per_cm_per_sr": 4400, "lines": [{"frequency_cm-1": 72, "symmetry": "B2", "area_percent_of_strongest": "<1", "kinetic_energy_and_motion": "Cu 44%, S 24%, Ta 24%"}, {"frequency_cm-1": 81, "symmetry": "E", "area_percent_of_strongest": "<1", "kinetic_energy_and_motion": "Cu 86%"}, {"frequency_cm-1": 91, "symmetry": "E", "area_percent_of_strongest": "<1", "kinetic_energy_and_motion": "Cu 84%, S 15%"}, {"frequency_cm-1": 99, "symmetry": "E", "area_percent_of_strongest": "<1", "kinetic_energy_and_motion": "Cu 76%, S 16%"}, {"frequency_cm-1": 118, "symmetry": "B2", "area_percent_of_strongest": 16, "kinetic_energy_and_motion": "Cu 81%, Ta 18%"}, {"frequency_cm-1": 123, "symmetry": "E", "area_percent_of_strongest": 26, "kinetic_energy_and_motion": "Cu 53%, Ta 41%"}, {"frequency_cm-1": 153, "symmetry": "B1", "area_percent_of_strongest": 4, "kinetic_energy_and_motion": "Cu 80%, S 20%"}, {"frequency_cm-1": 155, "symmetry": "B2", "area_percent_of_strongest": 2, "kinetic_energy_and_motion": "Cu 93%"}, {"frequency_cm-1": 167, "symmetry": "E", "area_percent_of_strongest": 2, "kinetic_energy_and_motion": "Cu 71%"}, {"frequency_cm-1": 178, "symmetry": "A1", "area_percent_of_strongest": 6, "kinetic_energy_and_motion": "Cu 92%"}, {"frequency_cm-1": 189, "symmetry": "B2", "area_percent_of_strongest": 1, "kinetic_energy_and_motion": "Cu 67%, Ta 18%"}, {"frequency_cm-1": 206, "symmetry": "B2", "area_percent_of_strongest": 6, "kinetic_energy_and_motion": "Cu 39%, S 33%, V 28%"}, {"frequency_cm-1": 208, "symmetry": "E", "area_percent_of_strongest": 15, "kinetic_energy_and_motion": "S 37%, Cu 35%, V 27%"}, {"frequency_cm-1": 231, "symmetry": "E", "area_percent_of_strongest": "<1", "kinetic_energy_and_motion": "S 87%; stretches Cu–S"}, {"frequency_cm-1": 249, "symmetry": "B2", "area_percent_of_strongest": 1, "kinetic_energy_and_motion": "S 81%, Cu 17%; stretches Cu–S"}, {"frequency_cm-1": 251, "symmetry": "E", "area_percent_of_strongest": "<1", "kinetic_energy_and_motion": "S 85%; stretches Cu–S"}, {"frequency_cm-1": 256, "symmetry": "B1", "area_percent_of_strongest": 10, "kinetic_energy_and_motion": "S 85%; stretches Cu–S"}, {"frequency_cm-1": 262, "symmetry": "A1", "area_percent_of_strongest": 8, "kinetic_energy_and_motion": "S 95%; stretches Cu–S"}, {"frequency_cm-1": 269, "symmetry": "E", "area_percent_of_strongest": "<1", "kinetic_energy_and_motion": "S 83%, Cu 16%; stretches Cu–S"}, {"frequency_cm-1": 295, "symmetry": "B2", "area_percent_of_strongest": 2, "kinetic_energy_and_motion": "S 87%; stretches Cu–S"}, {"frequency_cm-1": 301, "symmetry": "E", "area_percent_of_strongest": 2, "kinetic_energy_and_motion": "S 91%; stretches Cu–S"}, {"frequency_cm-1": 301, "symmetry": "A1", "area_percent_of_strongest": 35, "kinetic_energy_and_motion": "S 98%; stretches Cu–S"}, {"frequency_cm-1": 304, "symmetry": "B1", "area_percent_of_strongest": 32, "kinetic_energy_and_motion": "S 95%; stretches Cu–S"}, {"frequency_cm-1": 396, "symmetry": "A1", "area_percent_of_strongest": 100, "kinetic_energy_and_motion": "S 99%; stretches V–S"}, {"frequency_cm-1": 415, "symmetry": "B2", "area_percent_of_strongest": "<1", "kinetic_energy_and_motion": "S 80%, Ta 17%"}, {"frequency_cm-1": 415, "symmetry": "E", "area_percent_of_strongest": "<1", "kinetic_energy_and_motion": "S 81%, Ta 17%"}, {"frequency_cm-1": 420, "symmetry": "A1", "area_percent_of_strongest": 60, "kinetic_energy_and_motion": "S 99%"}, {"frequency_cm-1": 452, "symmetry": "B2", "area_percent_of_strongest": "<1", "kinetic_energy_and_motion": "V 51%, S 47%; stretches V–S"}, {"frequency_cm-1": 455, "symmetry": "E", "area_percent_of_strongest": "<1", "kinetic_energy_and_motion": "V 52%, S 47%; stretches V–S"}], "optical_modes_by_where_symmetry_allows_them": {"Raman": "5A1 + 3B1", "Raman and infrared": "9B2 + 12E", "neither Raman nor infrared": "4A2"}, "mean_electronic_permittivity": 6.29}, "ground_state": {"method": "r²SCAN", "program": "dft", "energy_above_hull_meV_per_atom": 0, "magnetic_order": "none"}, "notes_on_the_results": {"notes": ["In the vibration at 396 cm⁻¹, with the largest move of an atom taken as 0.1 Å, the first-order changes of length include +0.10 Å for V–S (2.20 Å long) and −0.01 to +0.04 Å for Cu–S (2.29 to 2.36 Å long, and changing most at 2.29).", "For the three strongest lines, the sites with at least 15% of the kinetic energy are: S1 (99%) in the A1 line at 396 cm⁻¹; S2 (99%) in the A1 line at 420 cm⁻¹; S1 (92%) in the A1 line at 301 cm⁻¹. An element's sites are numbered in the structure's order.", "With a least direct gap of only 1.48 eV in r²SCAN, the Raman strengths are rough, and in our test a gap of 1.2 eV gave ZnO the wrong strongest line. They grow fast as a gap narrows, so any error in the gap shows in them, and a laser of 2.33 eV that is near the real gap, or above it, gives other strengths, by resonance."]}, "run_times": {"this_property": ["r²SCAN DFPT Γ-point phonons, permittivity and Born charges with their ground state (16 atoms, 72 k-points, further k-points of its own for the field's response): 2.2 min on 16 vCPUs (Intel Xeon).", "r²SCAN DFPT Raman tensors and χ⁽²⁾ with their ground state (16 atoms, 45 k-points, 96-point k-mesh for the density and further k-points of its own for the field's response): 4.2 min on 16 vCPUs (Intel Xeon).", "Together these used 1.7 vCPU-hours."]}}